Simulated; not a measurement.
{"material": "amorphous Si₀.₈Al₀.₂O₁.₆₃N₀.₁₈ on GaN", "family": "amorphous insulators on GaN and silicon carbide", "design": {"channel": "GaN", "host": "Si", "guest": "Al", "share": 0.2, "nitrogen": 0.1}, "what": "one cell of amorphous Si₀.₈Al₀.₂O₁.₆₃N₀.₁₈", "formula": "Al8N8O68Si34", "method": "Quenched from the melt with the learned potential PET-MAD, which also gave the vibrations, and relaxed with its cell in r²SCAN (our DFT code). The gap with vibrations is from one snapshot, so its difference from the gap at rest is noisy. A gap is at Γ. It passes over one filled level for every 20 anions, and up to as many empty ones that are spread over fewer than ten atoms. The optical permittivity is from r²SCAN in VASP.", "check_against_measurements": {"summary": "Barriers for holes were compared with 18 photoemission values from three groups, mostly of simple oxides on GaN. A change of insulator within one group's values was 0.63 eV off, against 1.03 eV for predicting no change, but among the metal oxides alone it was hardly better than predicting no change. Barriers for electrons failed the same check (1.6 eV off, no better than no change), and oxynitrides, the interface's own dipole and the other properties are unchecked.", "properties": {"barrier for holes": {"bar": "missed, with an error in a change of 0.63 eV, where 0.5 was allowed and predicting no change gives 1.03", "least_change_taken_as_resolved": "0.65 eV"}}, "failed": {"barrier for electrons": "an error in a change of 1.63 eV, against a bar of 0.50 and 1.60 for predicting no change"}}, "known_limit": "Against 12 measured cases on GaN and SiC, ten of this method's conduction edges were within about 0.8 eV, as often high as low. MgO's was about 3 eV too low, and that of an oxide of Al and Ti 1.5 eV too high. So a change in the barrier for electrons between insulators was no better than predicting none.", "caveats": ["By our own rule, a cell is partly crystallised if its cations' strongest Bragg peak is over half a perfect crystal's. Glassy ones have 0.15 to 0.4 of it, and some lie between.", "The hybrid's gaps of these glasses can miss those of real films by about 2 eV either way. Silica's is 9.9 eV against a measured 8.9 (Afanas'ev and Stesmans, 2000), and MgO's barriers on GaN are 2.3 eV for holes and 0.1 for electrons, against a measured 1.2 and 2.8 (Supardan and colleagues, 2019)."], "quench_ps": 13.8, "partly_crystallised": false, "density_g_cm3": 2.361, "optical_permittivity_zz": 2.336, "gap_ev": {"r2scan": 5.229, "hse06": 6.255, "dielectric_dependent_pbe0": 8.757, "dielectric_dependent_pbe0_with_vibrations": 8.346}, "cations": {"Al": {"anions_around": 4.125, "median_bond_angstrom": 1.788}, "Si": {"anions_around": 3.971, "median_bond_angstrom": 1.629}}, "largest_force_left_ev_angstrom": 0.02, "structure_from_learned_potential": {"lattice_angstrom": [[11.849, 0.0, 0.0], [0.0, 11.849, 0.0], [0.0, 0.0, 11.849]], "sites_fractional": [["O", 0.5394, 0.8741, 0.383], ["O", 0.117, 0.2646, 0.4135], ["O", 0.3781, 0.9346, 0.5765], ["O", 0.4665, 0.3398, 0.5191], ["Si", 0.0399, 0.0505, 0.7153], ["Si", 0.8687, 0.2298, 0.0913], ["Al", 0.5925, 0.4641, 0.7232], ["Si", 0.0238, 0.6063, 0.0421], ["O", 0.5812, 0.1729, 0.0395], ["O", 0.7292, 0.4666, 0.6851], ["O", 0.1158, 0.2752, 0.9858], ["Si", 0.6437, 0.7012, 0.0936], ["O", 0.7189, 0.0733, 0.3392], ["O", 0.789, 0.2183, 0.9766], ["Al", 0.122, 0.5728, 0.3556], ["Si", 0.5824, 0.5389, 0.9902], ["Al", 0.4375, 0.9944, 0.7017], ["O", 0.1088, 0.8595, 0.3141], ["O", 0.4107, 0.0366, 0.271], ["Si", 0.9892, 0.2401, 0.7137], ["O", 0.3357, 0.8564, 0.1715], ["Si", 0.0817, 0.3569, 0.0927], ["O", 0.2512, 0.6288, 0.9278], ["Si", 0.4756, 0.6737, 0.627], ["O", 0.6092, 0.7143, 0.2252], ["O", 0.7238, 0.8014, 0.0466], ["Si", 0.3943, 0.3973, 0.0691], ["O", 0.3638, 0.7083, 0.561], ["O", 0.4571, 0.1475, 0.6817], ["O", 0.7801, 0.2215, 0.1923], ["O", 0.6881, 0.5685, 0.0717], ["O", 0.9093, 0.5814, 0.1111], ["O", 0.6847, 0.0046, 0.9516], ["Si", 0.206, 0.3203, 0.325], ["O", 0.4408, 0.536, 0.3984], ["O", 0.0176, 0.5076, 0.2808], ["N", 0.0293, 0.6527, 0.8998], ["O", 0.5146, 0.3493, 0.7541], ["O", 0.521, 0.4239, 0.0184], ["Si", 0.0645, 0.1513, 0.9579], ["Si", 0.4276, 0.9558, 0.1577], ["Si", 0.7666, 0.4194, 0.411], ["O", 0.3915, 0.2632, 0.1005], ["Si", 0.2244, 0.9692, 0.8586], ["N", 0.9395, 0.3541, 0.1236], ["O", 0.1559, 0.989, 0.7403], ["O", 0.455, 0.6887, 0.763], ["O", 0.7502, 0.8653, 0.3027], ["Si", 0.0885, 0.7095, 0.5888], ["N", 0.0066, 0.1519, 0.8217], ["Si", 0.8556, 0.4542, 0.6457], ["Si", 0.6503, 0.8361, 0.6762], ["Si", 0.0549, 0.5722, 0.7815], ["O", 0.0825, 0.6327, 0.4797], ["O", 0.1741, 0.8167, 0.5714], ["O", 0.3278, 0.2631, 0.3327], ["O", 0.5736, 0.9434, 0.6991], ["O", 0.6337, 0.1758, 0.8229], ["Si", 0.6168, 0.8448, 0.2777], ["Al", 0.336, 0.5385, 0.2986], ["O", 0.7569, 0.2843, 0.4029], ["Si", 0.0342, 0.956, 0.3768], ["O", 0.8018, 0.4688, 0.2874], ["Si", 0.9049, 0.8706, 0.6016], ["O", 0.8974, 0.3307, 0.6968], ["O", 0.3706, 0.4796, 0.1712], ["O", 0.5095, 0.5364, 0.6111], ["O", 0.5995, 0.5497, 0.8485], ["O", 0.3995, 0.0418, 0.0533], ["Si", 0.6791, 0.1425, 0.9484], ["O", 0.2393, 0.6562, 0.2956], ["N", 0.5344, 0.6799, 0.993], ["N", 0.0425, 0.1591, 0.6131], ["Si", 0.5122, 0.4605, 0.4816], ["Si", 0.2063, 0.4974, 0.9375], ["O", 0.3131, 0.4175, 0.9604], ["O", 0.1342, 0.4642, 0.8219], ["Al", 0.4314, 0.9682, 0.4136], ["O", 0.9692, 0.1381, 0.0559], ["O", 0.6585, 0.7681, 0.7998], ["N", 0.1124, 0.49, 0.0477], ["O", 0.957, 0.9027, 0.4824], ["O", 0.6439, 0.467, 0.449], ["Si", 0.6889, 0.9342, 0.07], ["Al", 0.2399, 0.8085, 0.2759], ["Si", 0.4463, 0.1653, 0.0215], ["Al", 0.4452, 0.1782, 0.316], ["Si", 0.7037, 0.2035, 0.3043], ["Si", 0.1525, 0.7247, 0.9469], ["O", 0.26, 0.1865, 0.5624], ["O", 0.7701, 0.8581, 0.6179], ["O", 0.1042, 0.7172, 0.0784], ["Si", 0.5587, 0.6928, 0.8527], ["Si", 0.3019, 0.8279, 0.5318], ["O", 0.9441, 0.5341, 0.7105], ["O", 0.129, 0.0403, 0.442], ["Si", 0.1411, 0.1619, 0.5021], ["O", 0.3169, 0.8607, 0.3995], ["N", 0.5696, 0.9206, 0.1551], ["O", 0.4213, 0.1969, 0.8909], ["O", 0.7863, 0.9985, 0.1381], ["O", 0.1656, 0.058, 0.9486], ["Al", 0.4031, 0.21, 0.5502], ["O", 0.5737, 0.2358, 0.2822], ["O", 0.9378, 0.9658, 0.6962], ["O", 0.8592, 0.4535, 0.5091], ["O", 0.1371, 0.6411, 0.697], ["Si", 0.8112, 0.989, 0.2756], ["O", 0.193, 0.8448, 0.905], ["O", 0.3536, 0.9753, 0.8205], ["Si", 0.509, 0.2207, 0.789], ["Si", 0.9107, 0.4758, 0.2043], ["O", 0.5855, 0.7447, 0.5939], ["O", 0.4571, 0.1118, 0.4538], ["O", 0.2223, 0.4551, 0.3597], ["O", 0.1584, 0.315, 0.1976], ["O", 0.9662, 0.753, 0.6333], ["N", 0.943, 0.0236, 0.2973]]}, "structure_after_r2scan": {"lattice_angstrom": [[11.727, -0.202, 0.158], [-0.202, 11.948, -0.164], [0.158, -0.164, 11.906]], "sites_fractional": [["O", 0.5408, 0.8806, 0.3823], ["O", 0.1167, 0.2581, 0.4115], ["O", 0.3773, 0.9301, 0.5774], ["O", 0.4643, 0.3378, 0.5212], ["Si", 0.0452, 0.0449, 0.7131], ["Si", 0.868, 0.233, 0.0896], ["Al", 0.5867, 0.4604, 0.7205], ["Si", 0.0285, 0.6066, 0.0521], ["O", 0.5756, 0.1824, 0.0397], ["O", 0.7265, 0.4462, 0.6899], ["O", 0.1191, 0.2805, 0.9816], ["Si", 0.6395, 0.711, 0.0857], ["O", 0.7285, 0.074, 0.3387], ["O", 0.7882, 0.2255, 0.9765], ["Al", 0.1282, 0.5644, 0.3603], ["Si", 0.5847, 0.5455, 0.9818], ["Al", 0.4376, 0.9926, 0.7014], ["O", 0.109, 0.8466, 0.3186], ["O", 0.406, 0.0333, 0.278], ["Si", 0.9872, 0.2296, 0.707], ["O", 0.3345, 0.8549, 0.171], ["Si", 0.0858, 0.36, 0.0922], ["O", 0.254, 0.6393, 0.9285], ["Si", 0.4703, 0.6704, 0.6275], ["O", 0.6002, 0.7233, 0.2165], ["O", 0.7198, 0.8128, 0.0389], ["Si", 0.3972, 0.4043, 0.0621], ["O", 0.3599, 0.703, 0.5616], ["O", 0.4547, 0.1448, 0.6839], ["O", 0.7794, 0.2234, 0.1927], ["O", 0.6903, 0.5827, 0.061], ["O", 0.9129, 0.5805, 0.1231], ["O", 0.6808, 0.0144, 0.9525], ["Si", 0.2063, 0.3148, 0.321], ["O", 0.4447, 0.5298, 0.3991], ["O", 0.0218, 0.5032, 0.2845], ["N", 0.0291, 0.6506, 0.9121], ["O", 0.5048, 0.3475, 0.7571], ["O", 0.5275, 0.4275, 0.0105], ["Si", 0.0654, 0.1565, 0.9528], ["Si", 0.4246, 0.9591, 0.1601], ["Si", 0.7692, 0.4181, 0.4171], ["O", 0.3838, 0.2731, 0.0932], ["Si", 0.2236, 0.9711, 0.8587], ["N", 0.9414, 0.3565, 0.1235], ["O", 0.1633, 0.991, 0.7386], ["O", 0.4471, 0.6873, 0.7629], ["O", 0.7502, 0.8687, 0.2907], ["Si", 0.0846, 0.7031, 0.5915], ["N", 0.0103, 0.1512, 0.8168], ["Si", 0.856, 0.4467, 0.6505], ["Si", 0.6475, 0.838, 0.6743], ["Si", 0.0517, 0.5729, 0.7906], ["O", 0.0909, 0.616, 0.4894], ["O", 0.1711, 0.8118, 0.5727], ["O", 0.3273, 0.2581, 0.3248], ["O", 0.5743, 0.9459, 0.6962], ["O", 0.6309, 0.1819, 0.8243], ["Si", 0.6146, 0.8523, 0.2724], ["Al", 0.3425, 0.536, 0.2986], ["O", 0.7586, 0.2839, 0.4068], ["Si", 0.0378, 0.9507, 0.3723], ["O", 0.8029, 0.4669, 0.294], ["Si", 0.9065, 0.8662, 0.5994], ["O", 0.9059, 0.3251, 0.6868], ["O", 0.3784, 0.4862, 0.167], ["O", 0.5062, 0.5349, 0.6125], ["O", 0.597, 0.5555, 0.8398], ["O", 0.3942, 0.0472, 0.0625], ["Si", 0.6748, 0.1505, 0.9483], ["O", 0.2453, 0.65, 0.2991], ["N", 0.5303, 0.6811, 0.989], ["N", 0.0404, 0.1456, 0.6075], ["Si", 0.5114, 0.4578, 0.4831], ["Si", 0.2112, 0.5065, 0.9373], ["O", 0.3194, 0.4304, 0.955], ["O", 0.1376, 0.4724, 0.8236], ["Al", 0.4285, 0.9667, 0.4164], ["O", 0.9668, 0.1433, 0.0501], ["O", 0.6518, 0.7744, 0.7969], ["N", 0.1185, 0.4937, 0.051], ["O", 0.9602, 0.9078, 0.4843], ["O", 0.6461, 0.4655, 0.4558], ["Si", 0.6887, 0.9443, 0.0677], ["Al", 0.2407, 0.8004, 0.2763], ["Si", 0.4395, 0.1695, 0.0238], ["Al", 0.443, 0.1738, 0.3242], ["Si", 0.7067, 0.2007, 0.3074], ["Si", 0.1527, 0.7296, 0.9527], ["O", 0.2566, 0.1898, 0.5623], ["O", 0.7696, 0.8588, 0.6153], ["O", 0.1103, 0.7197, 0.0864], ["Si", 0.5522, 0.6948, 0.8493], ["Si", 0.3013, 0.8209, 0.5319], ["O", 0.9388, 0.5291, 0.7235], ["O", 0.1393, 0.0364, 0.4324], ["Si", 0.1416, 0.1567, 0.4964], ["O", 0.3184, 0.8517, 0.4006], ["N", 0.5681, 0.9297, 0.1553], ["O", 0.4153, 0.191, 0.8929], ["O", 0.7907, 0.0058, 0.134], ["O", 0.1653, 0.0644, 0.9449], ["Al", 0.4021, 0.2086, 0.5582], ["O", 0.5753, 0.2279, 0.2893], ["O", 0.9454, 0.9519, 0.7024], ["O", 0.8612, 0.4549, 0.5146], ["O", 0.1277, 0.6494, 0.7055], ["Si", 0.8199, 0.9906, 0.2693], ["O", 0.1835, 0.8505, 0.9076], ["O", 0.3561, 0.9711, 0.8233], ["Si", 0.5048, 0.2205, 0.7917], ["Si", 0.9133, 0.4742, 0.2097], ["O", 0.5814, 0.7442, 0.593], ["O", 0.4525, 0.1107, 0.4592], ["O", 0.2265, 0.4492, 0.3577], ["O", 0.1576, 0.3143, 0.1951], ["O", 0.9566, 0.7442, 0.6197], ["N", 0.9539, 0.0142, 0.2905]]}, "run_times": ["r²SCAN and HSE06 on the channel's crystal in our DFT code (4 atoms): 11 s on 16 vCPUs (Intel Xeon).", "melt, quench and vibrations of the glass with PET-MAD, 6 runs (118 atoms): 1,769 to 3,896 s each on 4 vCPUs (AMD EPYC).", "r²SCAN relaxation of the glass in our DFT code, 6 runs (118 atoms): 90 to 330 s each on 16 vCPUs (AMD EPYC, Intel Xeon).", "levels of the glass in our DFT code, once with HSE06 and twice with dielectric-dependent PBE0, 6 runs (118 atoms): 316 to 517 s each on 16 vCPUs (AMD EPYC, Intel Xeon).", "melt and quench of the insulator on the channel with PET-MAD, 10 runs (303 atoms): 811 to 2,519 s each on 16 vCPUs (AMD EPYC, Intel Xeon).", "r²SCAN relaxation of the stack in our DFT code, 10 runs (393 atoms): 406 to 1,847 s each on 16 vCPUs (AMD EPYC, Intel Xeon)."]}